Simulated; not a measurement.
{"formula": "GeSiON2", "space_group": "P2_1", "property": "lattice thermal conductivity", "of": {"temperature_K": 300}, "method": {"name": "the phonons' Boltzmann equation with three-phonon, four-phonon and isotope scattering, and wave-like tunnelling between branches, on forces from r²SCAN", "program": "The DFT code, phono3py 4.13 and FourPhonon 1.3, with our own scripts for the force constants", "known_error": "In our test of r²SCAN near 300 K on 44 crystals that are bonded in three dimensions, it lay typically 13% above single crystals' measured values and 50% above polycrystals', and one in ten was off by a factor of 2."}, "notes": ["Ge and Si are ordered here on sites with like surroundings, over which a real sample may mix them at random. The conductivity is the ordered model's. Scattering by disorder is left out, so the disordered alloy's may be several times lower, above all where it mixes unlike masses.", "The conductivity is a mean over directions, for the perfect lattice as it is at 0 K, whether or not that survives to this temperature.", "The force constants were fitted to the forces in 142 randomly displaced supercells, with Born charges found by perturbation theory with r²SCAN.", "The strongest bonds set the cubic forces' share, which says little of a loosely held atom.", "The carriers' medians are weighted by the heat that each mode carries, and that of the free path needn't be the product of the other two. These medians follow whichever modes still carry the heat, so more scattering can raise them.", "Branches are counted from the lowest at each wavevector.", "The phonons' mesh has 891 wavevectors, and a listed mode's share of the heat is that of all its equivalent wavevectors together. The modes nearest Γ also stand for the longer waves that the mesh misses, so their shares, and those of the lowest frequencies, depend on the mesh.", "The grains' walls are taken to scatter every phonon. The values by axis within one grain include tunnelling.", "An element's sites are numbered in the order in which the structure lists them.", "Wavevectors q are in the reciprocal axes of the conventional cell.", "The remaining notes are on the crystal's structure and ground state.", "The gap in r²SCAN is typically 20 to 30% too narrow, by our tests."], "structure": {"cell": {"a": 5.355, "b": 4.981, "c": 5.374, "beta": 116.65}, "sites": [["Ge", "2a", 0.0245, 0, 0.177], ["Si", "2a", 0.3326, 0.4985, 0.4774], ["O", "2a", 0.2353, 0.4326, 0.7171], ["N", "2a", 0.0929, 0.3566, 0.1696], ["N", "2a", 0.3498, 0.8371, 0.4203]], "relaxed_in": "r²SCAN", "starting_structure": "a calculated one from the Materials Project"}, "values": {"conductivity_W_per_m_K": 46, "conductivity_by_axis_W_per_m_K": {"a": 41, "b": 54, "c": 39}, "principal_conductivities_W_per_m_K": [37, 48, 54], "isotopically_pure_conductivity_W_per_m_K": 48, "conductivity_in_100_nm_grains_W_per_m_K": 16, "conductivity_by_axis_within_one_100_nm_grain_W_per_m_K": {"a": 16, "b": 16, "c": 16}, "frequency_below_which_heat_is_carried_in_100_nm_grains_cm-1": {"50%": 125, "90%": 244}, "percent_of_heat_by_the_lowest_three_branches_in_100_nm_grains": 76, "lattice_thermal_diffusivity_mm2_per_s": 24, "isochoric_heat_capacity_MJ_per_m3_K": 1.96, "heat_carriers": {"median_free_path_nm": 290, "median_speed_km_per_s": 4.4, "median_lifetime_ps": 50, "percent_of_heat_capacity_that_carries_half_the_heat": 0.81}, "frequency_below_which_heat_is_carried_cm-1": {"50%": 76, "90%": 166}, "percent_of_heat_by_frequency_cm-1": {"0 to 25": 2, "25 to 50": 24, "50 to 75": 22, "75 to 100": 16, "100 to 125": 14, "125 to 150": 9, "150 to 175": 6, "175 to 200": 3, "200 to 225": 1, "over 225": 4}, "percent_of_heat_by_branch": {"1": 30, "2": 45, "3": 16, "4": 3, "5": 1, "6": 1, "7 to 30": 4}, "modes_that_carry_the_most_heat": [{"branch": 2, "at": "q = (0, 1/11, 0)", "equivalent_wavevectors": 2, "frequency_cm-1": 35, "speed_km_per_s": 5.5, "lifetime_ps": 660, "percent_of_heat": 4.9}, {"branch": 2, "at": "q = (1/9, 0, 0)", "equivalent_wavevectors": 2, "frequency_cm-1": 41, "speed_km_per_s": 5.4, "lifetime_ps": 380, "percent_of_heat": 3.4}, {"branch": 2, "at": "q = (0, 0, 1/9)", "equivalent_wavevectors": 2, "frequency_cm-1": 40, "speed_km_per_s": 5.4, "lifetime_ps": 320, "percent_of_heat": 2.8}, {"branch": 1, "at": "q = (1/9, 1/11, −1/9)", "equivalent_wavevectors": 4, "frequency_cm-1": 47, "speed_km_per_s": 4.8, "lifetime_ps": 200, "percent_of_heat": 2.3}, {"branch": 1, "at": "q = (0, 1/11, 0)", "equivalent_wavevectors": 2, "frequency_cm-1": 21, "speed_km_per_s": 3.5, "lifetime_ps": 710, "percent_of_heat": 2.2}, {"branch": 2, "at": "q = (1/9, 1/11, −1/9)", "equivalent_wavevectors": 4, "frequency_cm-1": 52, "speed_km_per_s": 5.3, "lifetime_ps": 140, "percent_of_heat": 2.0}, {"branch": 2, "at": "q = (1/9, 1/11, 0)", "equivalent_wavevectors": 4, "frequency_cm-1": 50, "speed_km_per_s": 5.0, "lifetime_ps": 160, "percent_of_heat": 1.9}, {"branch": 2, "at": "q = (0, 1/11, 1/9)", "equivalent_wavevectors": 4, "frequency_cm-1": 49, "speed_km_per_s": 5.1, "lifetime_ps": 150, "percent_of_heat": 1.9}], "heat_capacity_weighted_anharmonic_linewidth_percent_of_frequency": 0.56, "cubic_forces_at_classical_thermal_displacements_percent_of_harmonic": 12, "four_phonon_percent_of_heat_carrying_phonons_scattering": 5, "tunnelling_percent_of_conductivity": 0}, "ground_state": {"method": "r²SCAN", "program": "dft", "energy_above_hull_meV_per_atom": 50, "magnetic_order": "none"}, "notes_on_the_results": {"notes": ["The direction of the lowest principal value lies 26° from c.", "The conductivity would be 6% higher without four-phonon scattering, and 1% lower in the relaxation-time approximation.", "Our own correction for the longest sound waves, which phono3py's mesh samples poorly, gives 15% of the conductivity.", "By the fitted force constants, the lowest optical mode at Γ is 165 cm⁻¹, with 51% of its kinetic energy on Ge and 34% on O; and the lowest mode of the waves that double the cell, at q = (1/2, 0, 1/2), is 65 cm⁻¹, with 49% of its kinetic energy on Ge, 30% on N (16% on N2 and 14% on N1) and 19% on Si. A mode can be low because its atoms are heavy, so these shares needn't show which atom is held most loosely.", "A separate calculation of its harmonic spectrum, by frozen waves, found no imaginary mode at its own wavevectors."]}, "run_times": {"this_property": ["Drawing of randomly displaced supercells: 2 s on 4 vCPUs (Intel Xeon).", "r²SCAN single point, 112 runs: from 7 s (30 atoms, 2×2×2 k-mesh) to 19 s (50 atoms, 2×2×2 k-mesh) on 4 vCPUs (AMD EPYC), summing to 26 min.", "r²SCAN single point, 34 runs (50 atoms): from 6 s to 10 s (both of those: 9 k-points) on 16 vCPUs (AMD EPYC), summing to 4.4 min.", "r²SCAN DFPT permittivity and Born charges with their ground state (10 atoms, 72 k-points, further k-points of its own for the field's response): 25 s on 16 vCPUs (AMD EPYC).", "phono3py and FourPhonon, phonon Boltzmann transport with three-phonon scattering and randomly sampled four-phonon processes, after a fit of force constants to given forces (10 atoms, 891 three-phonon q-points): 5.4 min on 16 vCPUs (Intel Xeon).", "Together these used 4.5 vCPU-hours."]}}